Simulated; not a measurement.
{"formula": "Ba2MoO3F4", "space_group": "Cc", "property": "large polarons", "method": {"name": "r²SCAN, by Fröhlich's model and Feynman's solution of it, from the band masses, the Born charges and the vibrations at Γ", "program": "dft", "known_error": "In our tests on six simple semiconductors and halides, the electrons' coupling lay within 20% of the value that follows from measurements in five (listed by Devreese, arXiv:cond-mat/0004497) and was half of it in CuCl (whose measured phonon we took from memory), and holes, edges of d or f bands and compounds of Pb, Bi or Po weren't tested."}, "notes": ["Masses are in electron masses, at the polar phonons' energy from each band edge, and α is the Fröhlich coupling. The model leaves out short-range forces, which can trap a carrier whatever its α.", "Here k is in the reciprocal vectors of the cell that is given.", "The remaining notes are on the crystal's structure and ground state.", "In a wide-gap oxide of Ti, V, Nb, Ta, Mo or W, the gap in r²SCAN is typically 0 to 15% below the measured edge of absorption, by our tests."], "structure": {"cell": {"a": 11.421, "b": 9.428, "c": 7.198, "beta": 126.12}, "sites": [["Ba", "4a", 0, 0.1163, 0], ["Ba", "4a", 0.2072, 0.3214, 0.6803], ["Mo", "4a", 0.3839, 0.0343, 0.5581], ["O", "4a", 0.0587, 0.4085, 0.1787], ["O", "4a", 0.2834, 0.1823, 0.394], ["O", "4a", 0.3688, 0.061, 0.795], ["F", "4a", 0.0011, 0.1519, 0.3771], ["F", "4a", 0.1858, 0.0817, 0.8896], ["F", "4a", 0.3176, 0.464, 0.059], ["F", "4a", 0.4613, 0.1675, 0.1899]], "relaxed_in": "r²SCAN", "starting_structure": "a calculated one from the Materials Project"}, "values": {"electron_frohlich_coupling": 9.36, "electron_polaron_binding_meV": null, "electron_polaron_mass_m_e": null, "hole_frohlich_coupling": 16.8, "hole_polaron_binding_meV": null, "hole_polaron_mass_m_e": null, "mean_longitudinal_polar_phonon_meV": 47}, "ground_state": {"method": "r²SCAN", "program": "dft", "energy_above_hull_meV_per_atom": 0, "magnetic_order": "none"}, "notes_on_the_results": {"notes": ["ε∞ is 3.10 and ε₀ is 14.4, and 1/ε∞ − 1/ε₀, as a mean over directions, is 0.253. The longitudinal polar modes that screen most lie between 25 and 106 meV. One mean stands for them only roughly.", "Electrons, at the zone-boundary point k = (0, 1, 0): the conductivity mass is 2.5, and α uses ⟨√m⟩² = 3.9. Summed over the polar modes, α is 9.36, and with a mean phonon of 44 meV the length √(ħ/2mω) is 4.7 Å. The polaron is bound by 535 meV, and its mass is 430. With the band's anisotropy, the coupling adds to the polaron's mass, to first order, as α = 14.45 would in a round band. By direction and band, the masses run from about 0.86 to 20 or more, so one mass stands for them only roughly. The polaron's binding and mass count as no value, since so strongly coupled a carrier may well trap itself and hop, which a large polaron's model doesn't describe. Many carriers would lie further from the edge than the band was followed, so the conductivity mass and the polaron's mass are rough.", "Holes, at the zone-boundary point k = (0, 1, 0): the conductivity mass is 12, and α uses ⟨√m⟩² = 13. Summed over the polar modes, α is 16.85, and with a mean phonon of 45 meV the length √(ħ/2mω) is 2.5 Å. The polaron is bound by 1480 meV, and its mass is 24000. With the band's anisotropy, the coupling adds to the polaron's mass, to first order, as α = 22.31 would in a round band. By direction and band, the masses run from about 4.0 to 47 or more, so one mass stands for them only roughly. The polaron's binding and mass count as no value, since so strongly coupled a carrier may well trap itself and hop, which a large polaron's model doesn't describe. Many carriers would lie further from the edge than the band was followed, so the conductivity mass and the polaron's mass are rough.", "Each band within 0.12 eV of an edge is calculated out to 0.4 Å⁻¹ from it, and interpolated smoothly between the calculated directions. The conductivity mass is from the carriers' mean squared speed in those bands, by Boltzmann's weights. Their kT is set to two fifths of the phonons' energy, so that a parabolic band's current would be carried at that energy.", "For the coupling and the range of masses, a band is taken as a parabola in each direction, which understates α and the polaron's mass where it flattens further out. Where it doesn't reach the phonons' energy, the parabola is fitted where it comes nearest to that, and is rough. In the coupling, a split-off band counts by its Boltzmann factor at 300 K, or is left out if it's over 0.04 eV away and flat in some direction. A polaron's mass is the conductivity mass times the factor that Feynman's whole solution gives for the ellipsoid that best fits its band."]}, "run_times": {"this_property": ["r²SCAN DFPT Γ-point phonons, permittivity and Born charges with their ground state (20 atoms, 32 k-points, further k-points of its own for the field's response): 86 s on 16 vCPUs (Intel Xeon).", "r²SCAN single point with band energies (20 atoms, 32 k-points, bands at 105 k-points): 20 s on 16 vCPUs (AMD EPYC).", "Together these used 28 vCPU-minutes."]}}